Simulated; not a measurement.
{"formula": "Bi4As3", "space_group": "R-3m", "property": "electric field gradients and quadrupole couplings", "method": {"name": "r²SCAN+rVV10", "program": "dft", "known_error": "In our tests on 74 crystals, 83 quadrupole couplings of various elements lay typically 10% from the measured ones, and within 25% four times in five, though small ones can be far off."}, "notes": ["Spin–orbit coupling is left out, which can move the gradients at and beside Bi. In our tests it moved some heavy elements' by next to nothing, and Bi's in Bi₂Se₃ by over half."], "caution": "Some of these results are doubtful; see the notes after them.", "structure": {"cell": {"a": 4.047, "c": 40.966}, "sites": [["Bi", "6c", 0, 0, 0.1341], ["Bi", "6c", 0, 0, 0.2891], ["As", "3a", 0, 0, 0], ["As", "6c", 0, 0, 0.4264]], "relaxed_in": "r²SCAN+rVV10", "starting_structure": "a calculated one from the Open Quantum Materials Database"}, "values": {"sites": null}, "ground_state": {"method": "r²SCAN+rVV10", "program": "dft", "energy_above_hull_meV_per_atom": 112, "magnetic_order": "none"}, "notes_on_the_results": {"notes": ["The gradients are for atoms at rest. Vzz is the tensor's principal value of largest size, in 10²¹ V/m², and η its asymmetry. C_Q is the size of eQVzz/h, for ²⁰⁹Bi, which has spin 9/2 and Q = −422 mb (arXiv:2503.19488). A site's number counts its element's sites in the structure's order. None is given as a value, since a gradient at Bi didn't settle.", "At Bi1, Vzz = −2.35 along c and η = 0, so ²⁰⁹Bi has C_Q = 24.0 MHz and its highest NQR line at 4.00 MHz. A coarser mesh of k-points changes it by 22%.", "The gradient at Bi2 didn't settle, since its Vzz of about +1.10 changes by 1.28 on a coarser mesh of k-points.", "By Löwdin's projections, Bi1's p orbital along the axis of Vzz holds 0.99 electrons, and the two across it 0.96 each on average. These counts move charge from anions to cations, so they compare only between sites with like neighbours, and to about 0.03 electron. In our tests an imbalance of under 0.2 electron followed the gradient poorly.", "Vzz at other sites: As1 +5.39, As2 +4.73.", "At another element's site that isn't called unsure, a coarser mesh of k-points may change the gradient by up to a quarter, or by 0.04 × 10²¹ V/m² where it is small."]}, "run_times": {"this_property": ["r²SCAN+rVV10 single point with electric field gradients, 2 runs (7 atoms, 800 eV cutoff): 24 s (1,024 k-points) and 57 s (2,000 k-points) on 16 vCPUs (Intel Xeon).", "r²SCAN+rVV10 single point (7 atoms, 432 k-points): 28 s on 4 vCPUs (Intel Xeon).", "Together these used 23 vCPU-minutes."]}}